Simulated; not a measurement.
{"defect": "In in place of Al", "place": "1.0 Å into the amorphous Al₂O₃ from interface 2, amorphous In₃GaZn₂O₈ over amorphous Al₂O₃", "stack": "amorphous Al₂O₃ on amorphous In₃GaZn₂O₈", "series": ["In on the Al site of amorphous Al₂O₃ in a stack of amorphous Al₂O₃ on amorphous In₃GaZn₂O₈, by its depth at interface 2, amorphous In₃GaZn₂O₈ over amorphous Al₂O₃"], "model": "The clean cell has 270 atoms and is 11.0 × 11.0 Å in the plane. It repeats 15 Å of amorphous In₃GaZn₂O₈ and 12 Å of amorphous Al₂O₃, with no vacuum. The periodic stack has 15 Å of amorphous In₃GaZn₂O₈ and 12 Å of amorphous Al₂O₃, with two abrupt interfaces and no hydrogen. Both glasses were melted and quenched together, with walls to keep their cations from mixing, on the learned potential NEP89, and then annealed on the learned potential PET-MAD, while a restraint kept the layers from polarising along the normal. This one was chosen from 8 that r²SCAN relaxed, by their energies, gaps, built-in fields and odd coordinations. It was quenched as InGaZnO₄, and In then replaced half of the Ga, evenly in depth and on the sites with more neighbours. r²SCAN aged it by keeping whichever of 882 local disturbances lowered it, and relaxed its atoms and its period at a fixed area. The glass rearranged on that replacement, with atoms moving by up to 2.1 Å, so a site may have other neighbours than in the InGaZnO₄ stack. It is one model of many possible local structures.", "method": "Plane-wave PAW DFT in our DFT code, with waves that fade out about a cutoff of 510 eV and end at 561, the one k-point (¼, ¼, ¼) and 0.01 eV of Gaussian smearing. The meta-GGA r²SCAN and the screened hybrid HSE06 each relaxed all the atoms, at a fixed lattice. The learned potential PET-MAD, which knows no charge, relaxed 86 starts near this site and proposed 19 forms. Rough neutral single points, and then the relaxed states' orbitals, suggested which charges could be stable with the Fermi level between about -0.5 and 3.9 eV on HSE06's scale below. No charge past ±4 was tried, nor past ±2 in a cell that differs from the clean one only by an O atom or an added H. r²SCAN relaxed the likeliest forms, and some that were built by rule, with the charge 0 or −1. In each charge that it held, it also relaxed any new form among the lowest two that another learned potential found from those forms and 32 or more distortions. That search had two rounds, whose starts and forms are counted together, repeats included. The second had more and other distortions, and handed up to twice as many forms to r²SCAN. HSE06 relaxed the lowest of them and further starts, with the charge 0 or −1. Each charge's lowest state was then solved again, in every functional, with a free spin and a search for lower electronic states. A charge counts only if it stays at the defect. Its periodic images are removed by this study's own solution of Komsa and Pasquarello's model, with a Gaussian charge and a fitted dipole between layers of calculated permittivity, lined up at the far atoms. As a check, HSE06 relaxed each state again in a cell of twice the area, without that search. A layer's band edges are calculated apart, in the same functional on a k-mesh, and lined up by the potential at its inner atoms. They are the bulk material's, and lack a thin layer's confinement, though a monolayer's are those of the lone sheet. A crystal's have r²SCAN's shift from spin–orbit coupling, which nothing else has, and a glass's lie in the tails of its bands. No energy has vibrations or temperature.", "known_errors": "Against 10 measured levels of dangling bonds at Si and SiC under SiO₂, HSE06 was 0.58 eV off on average (28% of the gap). That failed our check, as it did no better between like cases than predicting no change. On Si its +1/0 levels were on average 0.31 eV too low (28%), and its 0/−1 levels 0.13 eV too high (12%). On SiC those of a C adatom over a second-layer C, which may not be the measured centre, were 2.01 eV too high (62%). Against 46 measured levels of main-group defects in bulk crystals, placed in the middle of such stacks' channels, HSE06 gave a value for 43, and was 0.13 eV off on average (7% of the gap). That missed our marks, but beat predicting no change between like cases. Against 24 measured levels of transition metals placed likewise, HSE06 was 0.18 eV off on average (13% of the gap). That passed our check. Against 9 measured levels in insulators, which are less surely assigned, HSE06 gave a value for 7, and was 0.54 eV off on average (8% of the insulator's calculated gap), mostly too low. That missed our marks, but beat predicting no change between like cases. Against 36 measured valence offsets at insulators, HSE06 was 0.73 eV off on average (36% of their size), mostly too low. That missed our marks, but beat predicting no change between like cases. HSE06's isotropic hyperfine couplings were a median of 22% from 9 measured ones. That missed our marks, but beat predicting no change between like cases. A 4×4 k-mesh moved r²SCAN's formation energies of seven defects by up to 0.03 eV (about 1%) in a stack on Si that is 12 Å wide, and a Si vacancy's by 0.18 eV (about 5%) in one of 11 Å. The search for forms had one round unless the method says two, and it can miss a lower one, above all in a glass. After one round, a harder search put some charge over 0.1 eV lower in r²SCAN in 18 of 70 random defects, by 0.55 eV on average (19% of those formation energies) and up to 1.3. After two, a third round did so in 8 of 50 others, by 0.47 eV on average (23% of those formation energies) and up to 1.0. A state with fewer than two unpaired electrons had our DFT code's light search for lower electronic states, and its standard one lowered none of 180 such states. In 139 defects, VASP's r²SCAN levels on the same structures differed by 0.02 eV on average (0.8% of the first layer's HSE06 gap).", "notes": ["None of the other charges that were tried gave HSE06 a deep level in that range. This cell can't show a shallow level.", "The defect may have further levels in its own layer's wider gap, since a charge whose orbital lies in the bands of amorphous In₃GaZn₂O₈ can't be kept on it here.", "In the cell of twice the area, the stack rearranged far from the defect in charge 0, so that gives no check."], "conventions": "Edges, levels and orbitals count from each functional's own valence edge of amorphous In₃GaZn₂O₈, where that layer comes nearest to the defect. A formation energy has the Fermi level there, and exchanges atoms with tetragonal In and fcc Al. A solid element has its r²SCAN structure, a dense k-mesh, and no spin unless it's Cr, Mn, Fe, Co or Ni. A hybrid's energy for a metal is a doubtful zero, as the program often warned there of an unstable state, and its search lowered Co and Ni by 0.1 to 0.3 eV an atom. Atoms keep their numbers in the clean stack. The near atoms' places count from the defect's centre, with z across the layers. Each is at its periodic image nearest that, so a bond may cross the cell's edge. An IAO charge is an atom's charge in our DFT code's intrinsic atomic orbitals.", "the_site_in_the_clean_stack_in_HSE06": {"atoms": [{"atom": "Al148", "bonds_angstrom": ["O 1.829", "O 1.856", "O 1.875", "O 1.881", "O 1.937"], "iao_charge": 1.27}]}, "band_edges_eV": {"HSE06": {"amorphous In₃GaZn₂O₈": {"valence": 0.0, "conduction": 2.26}, "amorphous Al₂O₃": {"valence": -0.46, "conduction": 4.98}}, "HISS": {"amorphous In₃GaZn₂O₈": {"valence": 0.0, "conduction": 3.19}, "amorphous Al₂O₃": {"valence": -0.55, "conduction": 5.95}}, "TASK": {"amorphous In₃GaZn₂O₈": {"valence": 0.0, "conduction": 2.07}, "amorphous Al₂O₃": {"valence": -0.59, "conduction": 5.53}}, "r²SCAN": {"amorphous In₃GaZn₂O₈": {"valence": 0.0, "conduction": 1.18}, "amorphous Al₂O₃": {"valence": -0.46, "conduction": 3.91}}}, "lowest held charges as the Fermi level rises through the gap of amorphous In₃GaZn₂O₈": {"HSE06": ["0"], "HISS": ["0"], "TASK": ["0"], "r²SCAN": ["0"]}, "charge_states": [{"charge": "0", "formation_energy_eV": {"HSE06": 3.34, "HISS": 3.31, "r²SCAN": 3.11}, "in_HSE06": {"net_spin_moment_mu_B": 0, "atoms": [{"atom": "In271", "bonds_angstrom": {"O209": 2.059, "O197": 2.125, "O214": 2.195, "O69": 2.249, "O80": 2.257, "O222": 2.299}, "iao_charge": 1.3}, {"atom": "Zn49", "bonds_angstrom": {"O94": 1.958, "O109": 1.971, "O80": 2.001, "O63": 2.085}, "bond_angles_degrees": [90.8, 96.4, 109.2, 112.2, 121.2, 126.7], "iao_charge": 1.52, "iao_charge_in_the_clean_stack": 1.52}, {"atom": "O88", "bonds_angstrom": {"Ga16": 1.835, "Ga15": 1.88, "Zn51": 1.992}, "bond_angles_degrees": [102.9, 108.8, 128.0], "iao_charge": -0.93, "iao_charge_in_the_clean_stack": -0.97}, {"atom": "O97", "bonds_angstrom": {"Al165": 1.777, "Al170": 1.787, "In9": 2.184}, "bond_angles_degrees": [106.5, 119.4, 133.5], "iao_charge": -0.89, "iao_charge_in_the_clean_stack": -0.86}, {"atom": "Al187", "bonds_angstrom": {"O92": 1.761, "O99": 1.77, "O251": 1.817, "O249": 1.859}, "bond_angles_degrees": [89.1, 97.0, 113.2, 115.4, 117.3, 119.0], "iao_charge": 1.35, "iao_charge_in_the_clean_stack": 1.33}, {"atom": "O124", "bonds_angstrom": {"Al173": 1.7, "Al190": 1.835, "Al152": 1.902}, "bond_angles_degrees": [91.5, 118.3, 139.3], "iao_charge": -0.91, "iao_charge_in_the_clean_stack": -0.89}, {"atom": "Al155", "bonds_angstrom": {"O94": 1.763, "O120": 1.805, "O252": 1.814, "O99": 1.869}, "bond_angles_degrees": [92.9, 97.8, 102.6, 106.4, 130.7, 131.3], "iao_charge": 1.28, "iao_charge_in_the_clean_stack": 1.27}, {"atom": "Al165", "bonds_angstrom": {"O212": 1.774, "O97": 1.777, "O244": 1.793, "O251": 1.822}, "bond_angles_degrees": [96.5, 100.8, 102.1, 112.7, 117.9, 126.0], "iao_charge": 1.38, "iao_charge_in_the_clean_stack": 1.35}], "new_bonds_angstrom": {"O69–In271": 2.25, "O80–In271": 2.26, "O197–In271": 2.13, "O209–In271": 2.06, "O214–In271": 2.2, "O222–In271": 2.3}, "broken_bonds_angstrom": {"Zn49–O88": 2.8, "O97–Al187": 2.8, "O124–Al155": 2.72, "Al165–O222": 3.11}, "largest_move_of_a_host_atom_angstrom": {"within 5 Å": 0.79, "beyond": 0.45}, "included_correction_for_periodic_images_eV": -0.01, "near_atoms_angstrom": {"In271": [0.0, 0.0, 0.0], "O209": [2.02, 0.39, 0.16], "O197": [-0.21, 1.55, -1.44], "O214": [-1.96, 0.64, 0.76], "O69": [-0.01, -2.12, 0.74], "O80": [0.36, 0.3, 2.21], "O222": [-1.69, -0.97, -1.22], "O123": [0.92, -0.91, -2.3], "Al177": [-2.78, 0.28, -0.72], "In26": [-1.0, -1.18, 2.67], "Al142": [0.68, 0.93, -2.91], "Al162": [-0.87, -1.49, -2.7], "In32": [2.53, 0.19, 2.16], "Al170": [-1.02, -3.24, -0.22], "Al166": [3.19, 0.59, -1.07], "Zn49": [0.21, 2.2, 2.82], "Al152": [-1.42, 2.83, -1.78], "O94": [-1.12, 3.21, 1.79], "O109": [2.17, 2.42, 2.74], "O120": [1.03, 4.31, 0.4], "O97": [-2.75, -3.53, -0.58], "Al155": [-0.76, 4.46, 0.6], "O124": [-0.04, 4.11, -2.0], "O99": [-2.15, 4.1, -0.58], "O252": [-0.68, -4.74, 0.76], "O212": [-2.3, -2.54, -3.42], "Al173": [1.43, 4.55, -1.27], "O63": [-0.81, 2.26, 4.63], "Al165": [-3.33, -3.41, -2.26], "Zn51": [-1.04, -4.59, 2.76], "In9": [-3.76, -3.74, 1.34], "Al190": [-0.09, 3.93, -3.82], "O244": [-4.88, -2.52, -2.39], "O88": [-0.22, 4.83, 3.66], "Ga15": [-1.7, 3.93, 4.37], "Al187": [-3.72, 4.86, -0.91], "O249": [-5.04, 3.73, -1.55], "O251": [-3.9, -5.13, -2.41], "Ga16": [1.3, 5.38, 4.54], "O92": [-4.61, 5.49, 0.47]}}, "higher_forms_without_the_electronic_search": {"r²SCAN": [{"eV_higher": 0.67, "net_spin_moment_mu_B": 0, "new_bonds_angstrom": {"O80–In271": 2.11, "O94–In271": 2.31, "O197–In271": 2.03, "O209–In271": 2.05, "O214–In271": 2.09}, "broken_bonds_angstrom": {"O97–Al187": 2.6, "Al165–O222": 2.82}}, {"eV_higher": 0.74, "net_spin_moment_mu_B": 0, "new_bonds_angstrom": {"Ga16–O198": 2.22, "O80–In271": 2.1, "O94–In271": 2.22, "O197–In271": 2.02, "O209–In271": 2.05, "O214–In271": 2.15}, "broken_bonds_angstrom": {"In26–O198": 3.26, "O97–Al187": 2.6, "Al165–O222": 2.81}}]}}], "to_add_to_HSE06's_formation_energies_eV": {"with Al from amorphous Al₂O₃ that is in equilibrium with the element O": -7.49}, "charges_tried_and_not_held": {"HSE06": {"−1": "an electron lay in the stack's own empty states, wholly or in part"}, "r²SCAN": {"−1": "an electron lay in the stack's own empty states, wholly or in part"}}, "agreement_of_the_functionals": {"formation_energies_of_one_sign": "1 of 1"}, "run_times": ["r²SCAN relaxation in our DFT code, 9 runs (270 atoms): 64 to 442 s each on 16 vCPUs (AMD EPYC, Intel Xeon).", "search of the defect's forms with the learned potential PET-MAD, 2 runs (270 atoms): 410 to 551 s each on 16 vCPUs (AMD EPYC).", "r²SCAN single point with a search for lower states in our DFT code, 2 runs (270 atoms): 129 to 245 s each on 16 vCPUs (AMD EPYC, AMD EPYC 9755).", "r²SCAN rough single points on the proposed forms in our DFT code, 6 runs (270 atoms): 27 to 393 s each on 16 vCPUs (AMD EPYC, Intel Xeon, Intel Xeon 6975P-C).", "relaxations with a learned potential, and not DFT, 2 runs (270 atoms): 8 to 17 s each on one shared H100.", "HSE06 relaxation in our DFT code, 2 runs (270 to 540 atoms): 25 to 32 s each on one H200.", "HSE06 single point with a search for lower states in our DFT code, 2 runs (270 atoms): 598 to 1,277 s each on 32 vCPUs (AMD EPYC, AMD EPYC 9755).", "HSE06 relaxation in our DFT code (270 atoms): 551 s on 16 vCPUs (Intel Xeon 6975P-C).", "HSE06 relaxation in our DFT code (270 atoms): 866 s on 32 vCPUs (AMD EPYC).", "HISS single point with a search for lower states in our DFT code, 2 runs (270 atoms): 909 to 1,235 s each on 32 vCPUs (AMD EPYC 9755, Intel Xeon).", "TASK single point with a search for lower states in our DFT code, 2 runs (270 atoms): 136 to 393 s each on 16 vCPUs (AMD EPYC, Intel Xeon).", "HSE06 relaxation in our DFT code (540 atoms): 55 s on one H100."]}